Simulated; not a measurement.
{"material": "amorphous SiO₂/largely crystalline HfO₂ with an oxide layer of 75% La and 25% Tl", "family": "dipole layers between amorphous silica and largely crystalline hafnia", "design": {"dopant": "Tl", "codopant": "La", "share": 75}, "added_cations_1e14_per_cm2": {"La": 5.44, "Tl": 1.81}, "method": "Learned potentials made this structure. NEP89 quenched the two films, and PET-MAD relaxed them, and then, with every mass set to 25 u, melted the middle of the stack at 5000 K, held it at 3200 K for 4.5 ps, cooled it to 1400 K in 9 ps and then to 100 K, and relaxed it. r²SCAN at 500 eV (PAW, Γ point, dipole correction) then relaxed it for up to 12 steps, towards 0.12 eV/Å. Atoms tagged 0 stayed where the potentials put them, and those tagged 2 moved as one body. The undoped stacks' and crystalline oxides' values were calculated beforehand in the DFT code, with the same PAW files. A threshold shift is the vacuum step of a blank, which is the same stack with a layer of HfO₂, less this stack's.", "check_against_measurements": "This method missed its check: for six elements, differences between mean shifts were 0.32 V off, where 0.25 was allowed and predicting no change gives 0.44. That supports a large change's direction, and not its size. The other quantities are unchecked. No measured shift was compared for Tl.", "limits": "There is no silicon channel, gate metal or fixed charge, and the layer was put at the interface by hand. The potentials have no explicit long-range electrostatics. PET-MAD's energies favour large dipoles more than r²SCAN's do, so it probably exaggerates differences between layers. The slab's free faces can set its gap. The melt's height is fixed by an assumed volume for each oxide, which the added thickness mostly repeats.", "note": "This is one small glass. Its step scatters from glass to glass by 0.6 to 1.2 V, depending on the layer, so only the mean of many is a prediction. A state's shares are as the DFT code divides it among the atoms, and another division would give other shares.", "zero_of_the_shifts": "The blank only adds HfO₂ to HfO₂, which should shift nothing, yet its vacuum step lies 0.26 ± 0.05 V from that of the stack with no layer, for an unknown cause. So the zero of these shifts is unsure by about that much, and those from the blank were mostly more negative than the measured ones.", "threshold_shift_of_all_cells_V": {"mean": -0.825, "standard_error": 0.069, "cells": 127, "mean_from_the_stack_with_no_layer": -0.556}, "r2SCAN": {"vacuum_step_hafnia_less_silica_eV": -0.218, "slab_gap_eV": 3.888, "highest_filled_state_shares": {"O": 0.83, "Si": 0.0, "Hf": 0.02, "La": 0.01, "Tl": 0.14}, "lowest_empty_state_shares": {"O": 0.4, "Si": 0.02, "Hf": 0.02, "La": 0.14, "Tl": 0.42}, "threshold_shift_V": -0.698, "largest_force_left_eV_per_angstrom": 0.098, "dopants": {"La": {"effective_coordination_number": 5.49, "oxygen_bond_angstrom": 2.42, "share_of_its_oxygens_on_Si": 0.32, "share_of_its_oxygens_on_Hf": 0.75}, "Tl": {"effective_coordination_number": 2.48, "oxygen_bond_angstrom": 2.633, "share_of_its_oxygens_on_Si": 0.75, "share_of_its_oxygens_on_Hf": 0.25}}, "Si_O_Si_bridges": 43, "oxygens_on_one_Si": 10, "O_O_bonds": 0}, "structure_from_the_learned_potentials": {"cell_angstrom": [10.5, 10.5, 30.0], "elements": "O O O O O O O O O O Si O O Si O Si O Si Si Si O O Si O Si Si O O O O O O O O O Si Si Si Si O O O O Si Si Si Si O O O O O O Si O Si Si Si O Si Si O O O Si O O O O O O O O O Hf O O Hf O O O O Hf Hf O Hf Hf O O O O O O O Hf Hf Hf O O O Hf O O O O Hf O O O O O Hf Hf O O O O Hf O O O Hf Hf O O Hf Hf O O O Hf O Hf O O Hf Hf O Hf O Hf O O O La O O O O O Tl La La O O O La O Tl O La La", "tags": "111111010110011001101100110001111110100000001100101011010100010101000000212212122222111121121111122112211112221212222211212122112222211111212211111111111111111111", "positions_angstrom": [[3.933, 0.449, 14.593], [0.171, 6.538, 14.951], [8.839, 6.84, 11.07], [0.731, 10.36, 10.855], [4.07, 6.275, 10.85], [7.408, 8.798, 12.43], [4.453, 9.65, 6.96], [8.756, 9.558, 10.481], [8.537, 1.467, 6.511], [1.748, 5.418, 10.098], [6.007, 9.227, 11.668], [7.376, 3.233, 5.198], [0.946, 4.693, 7.2], [2.112, 4.179, 13.125], [5.92, 0.104, 10.812], [6.876, 3.673, 9.121], [5.668, 2.308, 6.723], [3.595, 9.619, 13.763], [1.093, 3.944, 10.377], [7.638, 4.477, 6.239], [7.504, 4.719, 10.194], [6.968, 2.127, 9.616], [7.037, 1.801, 5.983], [3.736, 7.984, 9.019], [8.78, 8.392, 11.634], [10.062, 10.15, 9.729], [4.227, 7.091, 6.612], [0.634, 2.072, 6.791], [2.06, 8.692, 7.093], [10.169, 8.623, 12.491], [2.265, 5.746, 12.666], [5.924, 8.031, 10.59], [0.905, 4.075, 14.269], [10.013, 4.296, 10.705], [1.869, 7.876, 11.183], [10.15, 5.696, 7.224], [0.685, 5.113, 15.61], [1.544, 3.213, 7.529], [5.978, 0.838, 9.37], [6.539, 0.26, 5.606], [0.088, 8.867, 8.925], [5.784, 6.479, 8.588], [7.687, 3.846, 7.737], [4.573, 2.698, 7.849], [10.165, 1.255, 16.332], [4.896, 7.144, 9.761], [0.469, 8.68, 7.343], [9.09, 5.178, 6.098], [3.423, 8.433, 14.836], [5.279, 3.87, 8.764], [8.052, 8.235, 15.519], [10.352, 9.984, 6.568], [1.651, 3.351, 11.776], [1.124, 9.144, 11.886], [9.738, 0.863, 8.698], [2.473, 6.378, 11.191], [5.798, 6.813, 6.981], [8.97, 5.458, 10.198], [4.536, 1.378, 8.805], [9.944, 0.983, 7.098], [3.575, 8.362, 7.43], [2.085, 5.032, 16.386], [6.461, 5.6, 6.152], [4.762, 9.217, 12.682], [6.073, 9.755, 6.823], [3.44, 3.591, 13.765], [9.519, 5.755, 8.717], [6.605, 8.215, 6.671], [3.15, 3.108, 7.188], [6.627, 10.364, 8.238], [1.504, 2.949, 9.117], [10.481, 7.232, 6.826], [4.702, 1.26, 22.985], [8.236, 4.967, 19.102], [1.2, 7.981, 24.374], [1.198, 9.235, 22.791], [8.444, 10.256, 19.193], [6.449, 5.396, 23.274], [3.139, 0.775, 17.272], [1.202, 6.509, 22.986], [6.448, 4.022, 24.744], [8.196, 9.237, 22.791], [9.95, 5.398, 23.274], [4.702, 2.729, 24.376], [6.67, 10.187, 17.403], [1.164, 4.116, 20.676], [8.288, 9.015, 17.314], [9.882, 5.172, 21.15], [8.2, 6.512, 22.984], [2.473, 8.297, 17.342], [5.695, 2.404, 18.171], [1.203, 3.984, 22.794], [2.88, 7.933, 20.399], [6.535, 10.255, 21.027], [9.745, 6.358, 19.078], [6.448, 6.365, 19.264], [9.963, 1.133, 19.402], [2.952, 1.582, 24.802], [2.95, 4.023, 24.752], [6.581, 5.093, 21.036], [8.169, 8.939, 20.742], [9.945, 1.583, 24.801], [2.952, 6.833, 24.802], [4.943, 5.146, 18.77], [10.123, 7.826, 20.44], [8.216, 3.674, 20.69], [0.95, 5.334, 19.07], [6.449, 9.273, 24.75], [8.2, 1.265, 22.976], [4.7, 6.512, 22.983], [7.184, 6.078, 17.155], [9.948, 0.147, 23.275], [2.806, 0.85, 19.195], [6.449, 6.831, 24.801], [9.95, 6.833, 24.8], [4.706, 9.236, 22.789], [4.697, 3.984, 22.793], [2.95, 0.147, 23.274], [1.11, 10.297, 19.209], [2.909, 10.427, 21.147], [1.199, 1.26, 22.991], [1.245, 9.012, 20.77], [4.702, 7.981, 24.374], [9.94, 10.346, 21.198], [2.95, 9.274, 24.743], [8.2, 2.731, 24.37], [6.615, 0.986, 19.186], [6.668, 2.374, 20.792], [8.2, 3.989, 22.788], [6.454, 1.58, 24.799], [8.199, 7.982, 24.375], [9.948, 4.025, 24.746], [6.452, 0.144, 23.274], [2.866, 5.076, 21.144], [9.814, 10.194, 16.786], [8.562, 6.317, 15.716], [4.734, 8.893, 20.593], [8.014, 7.761, 19.015], [1.2, 2.733, 24.378], [4.671, 10.499, 19.286], [2.951, 5.395, 23.279], [9.945, 9.274, 24.746], [7.634, 4.919, 14.66], [5.042, 7.846, 18.762], [4.709, 3.588, 20.441], [6.41, 7.736, 20.924], [0.832, 1.055, 15.231], [10.122, 2.639, 20.688], [8.309, 2.27, 18.885], [2.433, 2.676, 19.825], [8.877, 3.013, 13.508], [7.484, 3.575, 17.044], [4.521, 9.451, 16.805], [2.096, 9.715, 13.034], [0.318, 1.902, 17.706], [9.914, 7.434, 17.379], [1.022, 8.628, 15.734], [9.827, 4.734, 16.455], [5.388, 5.624, 13.721], [8.832, 2.026, 15.845], [2.735, 2.279, 15.602], [2.986, 6.343, 18.367]]}, "structure_after_r2SCAN": {"cell_angstrom": [10.5, 10.5, 30.0], "elements": "O O O O O O O O O O Si O O Si O Si O Si Si Si O O Si O Si Si O O O O O O O O O Si Si Si Si O O O O Si Si Si Si O O O O O O Si O Si Si Si O Si Si O O O Si O O O O O O O O O Hf O O Hf O O O O Hf Hf O Hf Hf O O O O O O O Hf Hf Hf O O O Hf O O O O Hf O O O O O Hf Hf O O O O Hf O O O Hf Hf O O Hf Hf O O O Hf O Hf O O Hf Hf O Hf O Hf O O O La O O O O O Tl La La O O O La O Tl O La La", "tags": "111111010110011001101100110001111110100000001100101011010100010101000000212212122222111121121111122112211112221212222211212122112222211111212211111111111111111111", "positions_angstrom": [[4.02, 0.287, 14.594], [0.125, 6.198, 14.901], [8.849, 6.829, 11.068], [0.763, 10.328, 10.843], [4.112, 6.284, 10.882], [7.424, 8.793, 12.415], [4.453, 9.65, 6.96], [8.771, 9.562, 10.483], [8.537, 1.467, 6.511], [1.809, 5.377, 10.125], [6.026, 9.213, 11.647], [7.376, 3.233, 5.198], [0.946, 4.693, 7.2], [2.171, 4.001, 13.126], [5.936, 0.111, 10.816], [6.876, 3.673, 9.121], [5.668, 2.308, 6.723], [3.614, 9.503, 13.73], [1.12, 3.921, 10.394], [7.638, 4.477, 6.239], [7.525, 4.705, 10.189], [6.97, 2.124, 9.597], [7.037, 1.801, 5.983], [3.736, 7.984, 9.019], [8.796, 8.385, 11.627], [10.076, 10.151, 9.735], [4.227, 7.091, 6.612], [0.634, 2.072, 6.791], [2.06, 8.692, 7.093], [10.188, 8.605, 12.477], [2.333, 5.59, 12.697], [5.962, 8.06, 10.524], [0.942, 3.794, 14.223], [10.045, 4.292, 10.711], [1.876, 7.794, 11.246], [10.15, 5.696, 7.224], [0.685, 4.797, 15.568], [1.544, 3.213, 7.529], [5.978, 0.838, 9.37], [6.539, 0.26, 5.606], [0.088, 8.867, 8.925], [5.784, 6.479, 8.588], [7.687, 3.846, 7.737], [4.573, 2.698, 7.849], [10.171, 0.833, 16.298], [4.902, 7.151, 9.767], [0.469, 8.68, 7.343], [9.09, 5.178, 6.098], [3.407, 8.266, 14.738], [5.279, 3.87, 8.764], [7.927, 7.762, 15.554], [10.352, 9.984, 6.568], [1.703, 3.249, 11.739], [1.149, 9.111, 11.882], [9.738, 0.863, 8.698], [2.516, 6.309, 11.254], [5.798, 6.813, 6.981], [8.992, 5.444, 10.206], [4.536, 1.378, 8.805], [9.944, 0.983, 7.098], [3.575, 8.362, 7.43], [2.085, 4.772, 16.345], [6.461, 5.6, 6.152], [4.769, 9.141, 12.627], [6.073, 9.755, 6.823], [3.486, 3.399, 13.78], [9.519, 5.755, 8.717], [6.605, 8.215, 6.671], [3.15, 3.108, 7.188], [6.627, 10.364, 8.238], [1.504, 2.949, 9.117], [10.481, 7.232, 6.826], [4.749, 0.715, 22.975], [8.29, 4.479, 19.088], [1.247, 7.436, 24.364], [1.244, 8.69, 22.781], [8.507, 9.754, 19.186], [6.496, 4.852, 23.264], [3.151, 0.389, 17.251], [1.249, 5.965, 22.977], [6.495, 3.477, 24.734], [8.243, 8.692, 22.782], [9.996, 4.853, 23.264], [4.749, 2.184, 24.366], [6.731, 9.752, 17.409], [1.202, 3.626, 20.658], [8.337, 8.558, 17.309], [9.92, 4.666, 21.134], [8.246, 5.968, 22.974], [2.595, 7.886, 17.314], [5.73, 1.93, 18.186], [1.25, 3.439, 22.784], [2.918, 7.44, 20.383], [6.579, 9.739, 21.0], [9.79, 5.874, 19.035], [6.492, 5.868, 19.256], [9.998, 0.644, 19.407], [2.998, 1.037, 24.792], [2.996, 3.478, 24.743], [6.628, 4.587, 21.011], [8.214, 8.423, 20.729], [9.992, 1.038, 24.792], [2.998, 6.288, 24.792], [4.99, 4.663, 18.731], [10.166, 7.329, 20.41], [8.257, 3.176, 20.681], [1.0, 4.867, 19.058], [6.496, 8.728, 24.74], [8.247, 0.72, 22.966], [4.747, 5.967, 22.973], [7.208, 5.55, 17.138], [9.994, -0.398, 23.265], [2.828, 0.358, 19.182], [6.495, 6.286, 24.791], [9.996, 6.288, 24.79], [4.753, 8.691, 22.779], [4.744, 3.44, 22.783], [2.996, -0.398, 23.264], [1.139, 9.802, 19.18], [2.94, 9.916, 21.128], [1.246, 0.715, 22.981], [1.282, 8.521, 20.763], [4.748, 7.436, 24.364], [9.994, 9.838, 21.186], [2.997, 8.729, 24.733], [8.247, 2.186, 24.36], [6.659, 0.498, 19.191], [6.703, 1.876, 20.796], [8.247, 3.444, 22.778], [6.501, 1.035, 24.789], [8.246, 7.437, 24.365], [9.995, 3.48, 24.736], [6.499, -0.4, 23.264], [2.906, 4.56, 21.126], [9.816, 9.753, 16.674], [8.528, 5.869, 15.669], [4.784, 8.399, 20.575], [8.039, 7.267, 18.992], [1.247, 2.188, 24.369], [4.702, 10.026, 19.267], [2.998, 4.85, 23.269], [9.992, 8.729, 24.737], [7.621, 4.49, 14.598], [5.103, 7.378, 18.751], [4.748, 3.1, 20.418], [6.453, 7.228, 20.924], [0.85, 0.715, 15.196], [10.162, 2.146, 20.685], [8.344, 1.778, 18.889], [2.454, 2.176, 19.799], [8.877, 2.585, 13.479], [7.487, 3.103, 17.059], [4.581, 9.092, 16.776], [2.145, 9.704, 12.986], [0.314, 1.426, 17.692], [9.952, 7.022, 17.369], [1.091, 8.226, 15.762], [9.856, 4.343, 16.409], [5.348, 5.386, 13.876], [8.844, 1.612, 15.82], [2.713, 1.963, 15.612], [3.048, 5.912, 18.389]]}, "run_times": ["melt and quench of 2 cells with the learned potential PET-MAD, 64 runs (162 atoms): 4,202 to 8,250 s each on 4 vCPUs (AMD EPYC).", "r²SCAN relaxation, 127 runs (162 atoms): 141 to 1,299 s each on 16 vCPUs (AMD EPYC, Intel Xeon).", "HSE06 single point, 4 runs (162 atoms): 503 to 770 s each on 16 vCPUs (AMD EPYC, Intel Xeon)."]}